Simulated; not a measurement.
{"formula": "Mg2CdZnO4", "space_group": "I-42m", "property": "Seebeck coefficient against doping and temperature", "of": {"carriers": "holes"}, "method": {"name": "Boltzmann equation at a constant relaxation time, on HSE06's bands with spin–orbit coupling, as our own script fitted them to its levels and r²SCAN's", "program": "Our DFT code and BoltzTraP2 26.3.1", "known_error": "In our only tests with gaps over 1 eV in r²SCAN, on three oxides and TiCoSb, whose gaps reach 2.2 eV, it fell short of all 14 measured coefficients, typically by a third."}, "notes": ["BoltzTraP2 interpolated the bands from 142 k-points that symmetry leaves distinct, and misses further points near the edges by about 1 meV.", "Each mass is that of one parabolic band with as many holes and the same conductivity or Seebeck coefficient.", "The values without an axis are for grains of all orientations side by side.", "While one sign of carrier conducts, the coefficient depends on how the relaxation time changes with energy, and not on its length. The second set of values has scattering in proportion to the density of states, which in doped crystals missed measurements by more, nearly always falling short, and sometimes had the wrong sign.", "Doping only moves the Fermi level in the static crystal's bands, which is crude at 10²¹ per cm³. Phonon drag and polarons are left out, and whether the crystal can be so doped or so heated isn't calculated.", "The remaining notes are on the crystal's structure and ground state.", "The gap of an oxide of Zn, Cd, In or tetravalent Sn in r²SCAN is often half the real one."], "caution": "Some of these results are doubtful; see the notes after them.", "values": {"net_doping_per_cm3": [1e+18, 1e+19, 1e+20, 1e+21], "seebeck_coefficient_microvolt_per_K": {"300 K": [670, 472, 278, 117], "600 K": [781, 582, 386, 203], "900 K": [842, 643, 446, 254]}, "seebeck_coefficient_with_scattering_by_density_of_states_microvolt_per_K": {"300 K": [605, 408, 216, 58], "600 K": [701, 503, 306, 124], "900 K": [764, 566, 369, 180]}, "seebeck_coefficient_by_axis_microvolt_per_K": {"a": {"300 K": [672, 474, 280, 120], "600 K": [785, 587, 390, 208], "900 K": [846, 648, 450, 258]}, "c": {"300 K": [660, 462, 268, 108], "600 K": [762, 564, 368, 184], "900 K": [823, 625, 427, 236]}}, "conductivity_over_relaxation_time_1e18_per_ohm_m_s": {"300 K": [0.013, 0.13, 1.3, 11], "600 K": [0.01, 0.1, 1.0, 9.5], "900 K": [0.0084, 0.084, 0.83, 7.9]}, "conductivity_over_relaxation_time_by_axis_1e18_per_ohm_m_s": {"a": {"300 K": [0.015, 0.15, 1.5, 13], "600 K": [0.012, 0.12, 1.2, 12], "900 K": [0.01, 0.1, 1.0, 9.7]}, "c": {"300 K": [0.0086, 0.085, 0.83, 6.9], "600 K": [0.0062, 0.062, 0.61, 5.4], "900 K": [0.0046, 0.046, 0.45, 4.2]}}, "fermi_level_below_the_valence_band_top_eV": {"300 K": [-0.14, -0.08, -0.01, 0.08], "600 K": [-0.34, -0.22, -0.1, 0.04], "900 K": [-0.57, -0.39, -0.21, -0.02]}, "conductivity_mass_in_electron_masses": {"300 K": [2.2, 2.2, 2.2, 2.5], "600 K": [2.7, 2.7, 2.7, 3.0], "900 K": [3.4, 3.4, 3.4, 3.6]}, "seebeck_mass_in_electron_masses": {"300 K": [3.9, 3.9, 3.9, 4.4], "600 K": [4.6, 4.6, 4.7, 4.9], "900 K": [4.9, 4.9, 5.0, 5.0]}, "highest_power_factor_over_relaxation_time_1e10_W_per_m_K2_s": {"300 K": 15, "600 K": 39, "900 K": 51}, "doping_at_that_power_factor_per_cm3": {"300 K": 1e+21, "600 K": 1e+21, "900 K": 1e+21}, "seebeck_coefficient_at_that_power_factor_microvolt_per_K": {"300 K": 117, "600 K": 203, "900 K": 254}, "gap_of_these_bands_eV": 2.99}, "structure": {"cell": {"a": 4.707, "c": 9.241}, "sites": [["Mg", "4d", 0, 0.5, 0.25], ["Cd", "2a", 0, 0, 0], ["Zn", "2b", 0, 0, 0.5], ["O", "8i", 0.2304, 0.2304, 0.3649]], "relaxed_in": "r²SCAN", "starting_structure": "a calculated one from the Alexandria database"}, "ground_state": {"method": "r²SCAN", "program": "our DFT code", "energy_above_hull_meV_per_atom": 99, "magnetic_order": "none"}, "repeats": [{"of": "Boltzmann transport at a constant relaxation time", "report": ["VASP repeated HSE06, without spin–orbit coupling and on a coarser k-mesh, at 42 of the fit's k-points, chiefly those near the carriers' band edges. Its levels near the edges there differ from our DFT code's by up to 13 meV, and the fit was made again with those differences added. What the finer mesh and the coupling do to the bands is still our DFT code's, and is unchecked. The interpolation, the sums and what is assumed of the scattering are the same for both codes.", "The bands then have a gap of 2.97 eV.", "At the same dopings, the Seebeck coefficients in μV/K are 670, 472, 278 and 117 at 300 K; 781, 582, 386 and 203 at 600 K; 841, 643, 446 and 254 at 900 K.", "The doped conductivities over the relaxation time, in 10¹⁸/(Ω m s), are 0.013, 0.13, 1.3 and 11 at 300 K; 0.01, 0.1, 1.0 and 9.5 at 600 K; 0.0084, 0.084, 0.83 and 7.9 at 900 K."], "run_times": {"this_calculation": ["Our DFT code, HSE06 single point with band energies, 7 runs (8 atoms, 3×3×3 k-mesh, bands at 6 k-points): 5 to 10 s each on 16 vCPUs (AMD EPYC), summing to 53 s.", "BoltzTraP2, band interpolation and Boltzmann transport (8 atoms, 14 bands, 142 irreducible k-points): 12 s on 4 vCPUs (AMD EPYC).", "BoltzTraP2, band interpolation and search for valleys (8 atoms, 14 bands, 142 irreducible k-points): 4 s on 4 vCPUs (AMD EPYC)."]}}], "notes_on_the_results": {"notes": ["The bands are r²SCAN's, corrected by a fit to HSE06's own levels at 43 k-points. Near the edges the fit misses a point that is left out of it by about 2 meV, on average.", "The bands have a gap of 2.99 eV, against a gap of 1.90 eV in r²SCAN with spin–orbit coupling.", "Within 0.3 eV of their top, the valence bands have maxima at Γ (one valley, shared by 2 bands).", "The highest power factor is sought among the dopings of 10¹⁷ to 10²¹ per cm³ that give the coefficient the carriers' own sign, and leave the Fermi level within 0.5 eV of the gap. At 300, 600 and 900 K it is still rising at one of those limits."]}, "run_times": {"this_property": ["Our DFT code, r²SCAN+SOC single point with band energies, 2 runs (8 atoms, 5×5×5 k-mesh): 7 s (bands at 48 k-points) and 14 s (bands at 99 k-points) on 16 vCPUs (AMD EPYC).", "Our DFT code, r²SCAN+SOC single point with band energies, 3 runs (8 atoms, 5×5×5 k-mesh): from 15 s (bands at 6 k-points) to 18 s (bands at 17 k-points) on 4 vCPUs (AMD EPYC), summing to 49 s.", "Our DFT code, HSE06+SOC single point with band energies, 2 runs (8 atoms, 75 k-points, light settings): 55 s (bands at 13 k-points) and 66 s (bands at 18 k-points) on 16 vCPUs (AMD EPYC).", "BoltzTraP2, band interpolation and Boltzmann transport (8 atoms, 14 bands, 142 irreducible k-points): 9 s on 4 vCPUs (AMD EPYC).", "BoltzTraP2, band interpolation and search for valleys (8 atoms, 14 bands, 142 irreducible k-points): 4 s on 4 vCPUs (AMD EPYC)."]}}